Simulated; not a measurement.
{"formula": "KTlMoCl6", "space_group": "P-31c", "property": "orbital make-up of the electronic states", "method": {"name": "r²SCAN+U+rVV10 (U = 2.7 eV on Mo), with Löwdin's projections of the states", "program": "our DFT code", "known_error": "In our tests on eleven compounds of Cr to Ni, VASP's U, which acts on other orbitals than our DFT code's, gave the d states 1 to 9 points more of the valence edge, in one made the lowest empty state another band's, and moved the d states' centre up by up to 0.4 eV and the anion's p down by up to 0.6 in the five where those were compared, while another choice of orbitals often changes a share by 10 to 60% of itself."}, "notes": ["Our DFT code projects the states on free atoms' orbitals, made orthogonal by Löwdin's method, and our own script averages over energy, so counts and shares are approximate.", "A shell's centre is the mean energy of the middle 80% of its filled states, over all its element's atoms, and its marks are the means around their 10% and 90% points. Its count includes its share of the bonds, so a formally empty shell has one too.", "Energies are from the valence-band top, and states are counted down to −17 eV. A shell may have gaps between its marks, so its centre is a mean and needn't be a level. Weight in a distant band can pull a mark far out, and the centre too.", "The U lowers the filled states of the shell that it acts on and raises the empty ones, so these figures depend on its size.", "The shares of the highest filled and the lowest empty state are means over any states that are degenerate with them. Those within 0.3 eV can differ, since a flatter band nearby can outweigh that state.", "The rest of the states lies in shells that aren't named, such as most elements' outer s, or in no orbital, as between the atoms. Most metals' empty p shells aren't projected on, so their neighbours' counts and shares take in part of that weight.", "These states are calculated without spin–orbit coupling, which would split Tl 6p.", "The remaining notes are on the crystal's structure and ground state.", "r²SCAN+U+rVV10 can choose the wrong magnetic order, or give one to a crystal that really has none."], "caution": "The crystal's structure or ground state is in some doubt; see the notes after the results.", "values": {"filled_shells": {"K 3p": {"electrons_per_atom": 6.0, "centre_eV": -11.91, "lower_mark_eV": -12.0, "upper_mark_eV": -11.9}, "Tl 6s": {"electrons_per_atom": 2.0, "centre_eV": -3.09, "lower_mark_eV": -4.8, "upper_mark_eV": -0.4}, "Tl 6p": {"electrons_per_atom": 0.7, "centre_eV": null, "lower_mark_eV": null, "upper_mark_eV": -1.2}, "Mo 4d": {"electrons_per_atom": 4.4, "centre_eV": null, "lower_mark_eV": null, "upper_mark_eV": -0.4}, "Cl 3p": {"electrons_per_atom": 5.4, "centre_eV": -2.13, "lower_mark_eV": -3.9, "upper_mark_eV": -0.8}}, "shares_within_0.3_eV_of_the_valence_band_top_percent": {"Cl 3p": 60, "Mo 4d": 28, "Tl 6s": 10, "Tl 6p": 1, "the rest": 2}, "shares_within_0.3_eV_of_the_conduction_band_bottom_percent": {"Mo 4d": 69, "Cl 3p": 28, "Tl 6p": 1, "the rest": 3}, "shares_of_the_highest_filled_state_percent": {"Cl 3p": 58, "Mo 4d": 26, "Tl 6s": 13, "Tl 6p": 1, "the rest": 2}, "shares_of_the_lowest_empty_state_percent": {"Mo 4d": 70, "Cl 3p": 24, "Tl 6p": 2, "the rest": 5}}, "structure": {"cell": {"a": 7.46, "c": 11.398}, "sites": [["K", "2c", "1/3", "2/3", 0.25], ["Tl", "2b", 0, 0, 0], ["Mo", "2d", "2/3", "1/3", 0.25], ["Cl", "12i", 0.0696, 0.4049, 0.6283]], "relaxed_in": "r²SCAN+U+rVV10 (U = 2.7 eV on Mo)", "starting_structure": "a calculated one from the Alexandria database"}, "ground_state": {"method": "r²SCAN+U+rVV10", "program": "our DFT code", "energy_above_hull_meV_per_atom": 87, "magnetic_order": "antiferromagnetic", "kind_of_order_is_decided_in_this_method": false}, "notes_on_the_results": {"notes": ["Part of Tl 6p lies far down, among the s bands, which pull its lower mark down to −14.5 eV, and can pull its centre too, which comes out at −5.15 eV, so neither is given as a value.", "Part of Mo 4d lies far down, among the s bands, which pull its lower mark down to −7.8 eV, and can pull its centre too, which comes out at −3.35 eV, so neither is given as a value.", "The highest energy at which K 3p holds most of the states is −11.87 eV, and the next band begins 2.15 eV above that.", "The remaining notes are on the crystal's structure and ground state.", "The magnetic order is undecided, since the lowest states are too close to rank with confidence. The spins lie 7.1 Å or more apart and hardly couple, so they would be paramagnetic at all but the lowest temperatures.", "The gap depends on the order: in r²SCAN+U+rVV10 and on the same k-points, another state, with a net moment of 2.0 μB per formula unit, has a gap that is 0.28 eV narrower.", "The electrons with a U may settle in several states, and this is the lowest that a search found in this cell.", "The gap in r²SCAN+U+rVV10 may be too narrow, but a U on Mo or W can also open a gap in a crystal that is really a metal."]}, "run_times": {"this_property": ["Our DFT code, r²SCAN+U+rVV10 single point with density of states (18 atoms, 48 k-points, 405-point k-mesh for the density of states, spin-polarised): 74 s on 16 vCPUs (AMD EPYC)."]}}